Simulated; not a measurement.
{"formula": "Rb5AuH4", "space_group": "C2/m", "property": "band gap", "method": {"name": "HSE06, without phonons or spin–orbit coupling, but for the values that name the coupling", "program": "dft", "known_error": "In our tests on 150 semiconductors to which it gave 1 to 4 eV, HSE06 missed the measured gap by 0.3 eV on average, and was up to about 1 eV too narrow in ionic ones."}, "notes": ["The change that spin–orbit coupling makes to the gap is from HSE06 made self-consistent with it.", "In our tests on 16 gaps under 4 eV, HSE06 with the coupling was 0.2 eV narrower than measured on average, and it can be 1 eV narrower in an ionic crystal.", "Coordinates of k are in the reciprocal axes of the conventional cell."], "structure": {"cell": {"a": 14.436, "b": 4.307, "c": 10.807, "beta": 119.31}, "sites": [["Rb", "2a", 0, 0, 0], ["Rb", "4i", 0.2072, 0, 0.8194], ["Rb", "4i", 0.386, 0, 0.6202], ["Au", "2c", 0, 0, 0.5], ["H", "4i", 0.2007, 0, 0.2871], ["H", "4i", 0.4036, 0, 0.0961]], "relaxed_in": "r²SCAN+rVV10", "starting_structure": "a calculated one from the Alexandria database"}, "values": {"band_gap_eV": 3.19, "gap_type": "direct", "valence_top_at": "zone-boundary point k = (0.5, 0.5, −0.5)", "conduction_bottom_at": "zone-boundary point k = (0.5, 0.5, −0.5)", "least_direct_gap_eV": 3.19, "band_gap_with_spin_orbit_eV": 3.12, "least_direct_gap_with_spin_orbit_eV": 3.12}, "ground_state": {"method": "r²SCAN+rVV10", "program": "dft", "energy_above_hull_meV_per_atom": 43, "band_gap_eV": 2.66, "band_gap_with_spin_orbit_eV": 2.58, "magnetic_order": "none"}, "run_times": {"this_property": ["HSE06 single point with band energies (10 atoms, 36 k-points, bands at 4 k-points): 11 s on 16 vCPUs (Intel Xeon).", "HSE06 single point (10 atoms, 24 k-points): 8 s on 16 vCPUs (Intel Xeon).", "HSE06+SOC single point (10 atoms, 24 k-points): 89 s on 16 vCPUs (Intel Xeon).", "Together these used 29 vCPU-minutes."]}}